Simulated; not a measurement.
{"formula": "BaSrTiO4", "space_group": "I4mm", "property": "infrared spectrum", "method": {"name": "r²SCAN, from the harmonic vibrations at Γ and the Born charges", "program": "dft", "known_error": "In our tests of r²SCAN on 200 measured infrared and Raman lines of 41 crystals, half of the frequencies were within 1.6% and nine in ten within 7%, soft ones worst, but no intensity was compared with a measurement."}, "notes": ["By symmetry, the optical modes are B1, seen in Raman spectra alone; and 5A1 + 6E, seen in both Raman and infrared spectra.", "Only a few kinds of bond are examined in naming a mode's motion, so it may also stretch others.", "The lines are at their harmonic, transverse frequencies. Stability away from Γ wasn't calculated. Intensities are areas, averaged over directions and for a mole of the formula as it's written. A relative one has the largest as 100, and is null where symmetry forbids the line. Brackets give the direction of the field that is absorbed. Only the main shares of the kinetic energy are given.", "The remaining notes are on the crystal's structure and ground state.", "The gap in r²SCAN is typically 20 to 30% too narrow, by our tests."], "caution": "Some of these results are doubtful; see the notes after them.", "structure": {"cell": {"a": 3.95, "c": 13}, "sites": [["Ba", "2a", 0, 0, 0], ["Sr", "2a", 0, 0, 0.2888], ["Ti", "2a", 0, 0, 0.6498], ["O", "2a", 0, 0, 0.4952], ["O", "2a", 0, 0, 0.8003], ["O", "4b", 0, 0.5, 0.1524]], "relaxed_in": "r²SCAN", "starting_structure": "a calculated one from the Alexandria database"}, "values": {"infrared_active_lines": 11, "strongest_line_cm-1": 47, "its_intensity_km_per_mol": 5745, "total_intensity_km_per_mol": 9930, "highest_polar_longitudinal_frequency_cm-1": 656, "lines": [{"frequency_cm-1": 47, "symmetry": "E (⊥ c)", "relative_intensity": 100, "raman_active": true, "kinetic_energy": "O 61%, Ti 30%", "motion": "stretches Ti–O"}, {"frequency_cm-1": 111, "symmetry": "E (⊥ c)", "relative_intensity": 8, "raman_active": true, "kinetic_energy": "Sr 51%, Ba 42%"}, {"frequency_cm-1": 165, "symmetry": "E (⊥ c)", "relative_intensity": 0, "raman_active": true, "kinetic_energy": "Ti 53%, O 18%, Ba 17%"}, {"frequency_cm-1": 169, "symmetry": "A1 (∥ c)", "relative_intensity": 2, "raman_active": true, "kinetic_energy": "Sr 71%, Ba 22%"}, {"frequency_cm-1": 195, "symmetry": "A1 (∥ c)", "relative_intensity": 8, "raman_active": true, "kinetic_energy": "O 42%, Ba 37%, Ti 20%"}, {"frequency_cm-1": 246, "symmetry": "E (⊥ c)", "relative_intensity": 7, "raman_active": true, "kinetic_energy": "O 98%"}, {"frequency_cm-1": 286, "symmetry": "E (⊥ c)", "relative_intensity": 2, "raman_active": true, "kinetic_energy": "O 100%"}, {"frequency_cm-1": 325, "symmetry": "B1", "relative_intensity": null, "raman_active": true, "kinetic_energy": "O 100%"}, {"frequency_cm-1": 332, "symmetry": "A1 (∥ c)", "relative_intensity": 32, "raman_active": true, "kinetic_energy": "O 53%, Ti 46%", "motion": "stretches Ti–O"}, {"frequency_cm-1": 473, "symmetry": "A1 (∥ c)", "relative_intensity": 2, "raman_active": true, "kinetic_energy": "O 81%, Ti 19%"}, {"frequency_cm-1": 502, "symmetry": "E (⊥ c)", "relative_intensity": 10, "raman_active": true, "kinetic_energy": "O 99%", "motion": "stretches Ti–O"}, {"frequency_cm-1": 551, "symmetry": "A1 (∥ c)", "relative_intensity": 3, "raman_active": true, "kinetic_energy": "O 99%", "motion": "stretches Ti–O"}]}, "ground_state": {"method": "r²SCAN", "program": "dft", "energy_above_hull_meV_per_atom": 24, "magnetic_order": "none"}, "notes_on_the_results": {"notes": ["The Born charges, as means over directions and each element's atoms, are 2.72 for Ba, 2.48 for Sr, 6.19 for Ti and −2.85 for O. A line's dipole needn't follow from the mean Born charges, since their principal values run from −5.34 to −1.55 for O.", "The polar mode at 47 cm⁻¹ is so soft that a small error in the forces would move it far."]}, "run_times": {"this_property": ["r²SCAN DFPT Γ-point phonons, permittivity and Born charges with their ground state (7 atoms, 147 k-points, further k-points of its own for the field's response): 12 s on 16 vCPUs (AMD EPYC)."]}}